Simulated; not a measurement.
{"formula": "AlPO4", "space_group": "P2_1", "property": "Seebeck coefficient against doping and temperature", "of": {"carriers": "holes"}, "method": {"name": "Boltzmann equation at a constant relaxation time, on r²SCAN's bands with spin–orbit coupling", "program": "The DFT code and BoltzTraP2 26.3.1", "known_error": "In our only tests with gaps over 1 eV in r²SCAN, on three oxides and TiCoSb, whose gaps reach 2.2 eV, it fell short of all 14 measured coefficients, typically by a third. Our checks add no k-points between the lines that a note describes, so a value can occasionally be off by several times what they show, above all where many bands cross near an edge, as in a supercell."}, "notes": ["Each mass is that of one parabolic band with as many holes and the same conductivity or Seebeck coefficient.", "While one sign of carrier conducts, the coefficient depends on how the relaxation time changes with energy, and not on its length. The second set of values has scattering in proportion to the density of states, which in doped crystals missed measurements by more, nearly always falling short, and sometimes had the wrong sign.", "Doping only moves the Fermi level in the static crystal's bands, which is crude at 10²¹ per cm³. Phonon drag and polarons are left out, and whether the crystal can be so doped or so heated isn't calculated.", "The remaining notes are on the crystal's structure and ground state.", "A real form can lie above another if it is made at high pressure or temperature. DFT can also misrank two forms, as r²SCAN puts rutile above anatase, and hcp Co above bcc.", "The gap in r²SCAN is typically 20 to 30% too narrow, by our tests."], "caution": "Some of these results are doubtful; see the notes after them.", "structure": {"cell": {"a": 5.091, "b": 8.316, "c": 4.984, "beta": 119.2}, "sites": [["Al", "2a", 0.1709, 0, 0.4251], ["P", "2a", 0.1738, 0.3741, 0.247], ["O", "2a", -0.0557, 0.3855, 0.9057], ["O", "2a", 0.0805, 0.482, 0.4346], ["O", "2a", 0.1923, 0.2005, 0.3494], ["O", "2a", 0.52, 0.9296, 0.7043]], "relaxed_in": "r²SCAN", "starting_structure": "a measured one from the Crystallography Open Database"}, "values": {"net_doping_per_cm3": [1e+18, 1e+19, 1e+20, 1e+21], "seebeck_coefficient_microvolt_per_K": {"300 K": [710, 512, 314, 124], "600 K": [784, 585, 388, 195], "900 K": [825, 627, 428, 232]}, "seebeck_coefficient_with_scattering_by_density_of_states_microvolt_per_K": {"300 K": [689, 491, 293, 96], "600 K": [747, 548, 350, 153], "900 K": [786, 588, 389, 193]}, "seebeck_coefficient_by_axis_microvolt_per_K": {"best conducting": {"300 K": [714, 516, 318, 132], "600 K": [791, 592, 394, 201], "900 K": [826, 628, 429, 232]}, "second": {"300 K": [700, 502, 303, 102], "600 K": [753, 555, 356, 159], "900 K": [798, 600, 402, 207]}, "third": {"300 K": [null, null, null, null], "600 K": [977, 779, 580, 376], "900 K": [976, 777, 578, 373]}}, "conductivity_over_relaxation_time_1e18_per_ohm_m_s": {"300 K": [0.0085, 0.085, 0.85, 7.9], "600 K": [0.0069, 0.069, 0.69, 6.4], "900 K": [0.0056, 0.056, 0.55, 5.2]}, "conductivity_over_relaxation_time_by_axis_1e18_per_ohm_m_s": {"best conducting": {"300 K": [0.018, 0.18, 1.8, 17], "600 K": [0.015, 0.15, 1.5, 14], "900 K": [0.012, 0.12, 1.2, 12]}, "second": {"300 K": [0.0078, 0.078, 0.78, 6.8], "600 K": [0.0053, 0.053, 0.53, 4.5], "900 K": [0.0037, 0.037, 0.37, 3.3]}, "third": {"300 K": [null, null, null, null], "600 K": [0.00032, 0.0032, 0.032, 0.39], "900 K": [0.00058, 0.0058, 0.058, 0.64]}}, "fermi_level_below_the_valence_band_top_eV": {"300 K": [-0.16, -0.1, -0.04, 0.05], "600 K": [-0.37, -0.25, -0.13, 0.01], "900 K": [-0.6, -0.42, -0.24, -0.05]}, "conductivity_mass_in_electron_masses": {"300 K": [3.3, 3.3, 3.3, 3.6], "600 K": [4.1, 4.1, 4.1, 4.4], "900 K": [5.1, 5.1, 5.1, 5.4]}, "seebeck_mass_in_electron_masses": {"300 K": [5.4, 5.3, 5.3, 4.7], "600 K": [4.7, 4.7, 4.7, 4.6], "900 K": [4.3, 4.3, 4.3, 4.2]}, "highest_power_factor_over_relaxation_time_1e10_W_per_m_K2_s": {"300 K": 13, "600 K": 24, "900 K": 28}, "doping_at_that_power_factor_per_cm3": {"300 K": 6e+20, "600 K": 1e+21, "900 K": 1e+21}, "seebeck_coefficient_at_that_power_factor_microvolt_per_K": {"300 K": 169, "600 K": 195, "900 K": 232}, "gap_of_these_bands_eV": 6.28}, "ground_state": {"method": "r²SCAN", "program": "dft", "energy_above_hull_meV_per_atom": 10, "magnetic_order": "none"}, "notes_on_the_results": {"notes": ["The bands have a gap of 6.28 eV, against a gap of 6.28 eV without spin–orbit coupling.", "Within 0.3 eV of their top, the valence bands have maxima at the zone-boundary point k = (0.5, 0, 0) (one valley) and at Γ (one valley, 0.14 eV lower). Here k is in the reciprocal axes of the conventional cell. Valleys with a barrier of under 15 meV between them count as one. Where two bands cross, the interpolation can make the crossing look like a valley.", "The sums count the calculated bands' states within 1.2 eV of the band edges, with BoltzTraP2's limit on the Fermi function's argument (fd._FD_XMAX) set to 60. For the second set, our script finds the mean squared velocity at each energy in bins of 0.005 meV, on up to eight randomly shifted k-meshes.", "BoltzTraP2 interpolated the bands from 949 k-points that symmetry leaves distinct, and misses further points near the edges by about 1 meV. The crystal's lattice planes lie up to 8.3 Å apart, so each k-point near a band edge was put on a line of 12 across the zone, at right angles to those planes. As a check, the sums were repeated with lines of half as many, and with a Fourier series that is smoother from one line to the next, each time with other random shifts. That changes the given tables of Seebeck coefficients and conductivities by 5% or less, with a coefficient's size taken as at least 86 μV/K and at most 500. Any that it changes by over 5%, or doesn't give, is null, as is an axis's coefficient wherever its conductivity is. So is any mass or power factor that rests on one, or itself changes by over 10%, or whose best doping isn't settled.", "The values without an axis are for grains of all orientations side by side. In so low a symmetry the axes are the conductivity's principal ones, which are found anew at each doping and temperature. It can conduct under 5% as well along the third as it does at best, so the coefficient there is of little use.", "The highest power factor is sought among the dopings of 10¹⁷ to 10²¹ per cm³ that give the coefficient the carriers' own sign, and leave the Fermi level within 0.5 eV of the gap. At 600 and 900 K it is still rising at one of those limits.", "The remaining notes are on the crystal's structure and ground state.", "The crystal's relaxation moved far from the starting structure.", "The crystal lies 10 meV per atom above another structure of this formula, a measured one (COD 9010367) in space group P3_121."]}, "run_times": {"this_property": ["r²SCAN+SOC single point with band energies, 3 runs (12 atoms, 48 k-points): from 16 s (bands at 35 k-points) to 86 s (bands at 217 k-points) on 16 vCPUs (Intel Xeon), summing to 2.2 min.", "r²SCAN+SOC single point with band energies, 3 runs (12 atoms, 48 k-points): from 92 s (bands at 221 k-points) to 2.1 min (bands at 220 k-points) on 16 vCPUs (Intel Xeon), summing to 5.2 min.", "BoltzTraP2, band interpolation and Boltzmann transport, 3 runs (12 atoms, 16 bands): from 27 s (540 irreducible k-points) to 34 s (949 irreducible k-points) on 4 vCPUs (AMD EPYC), summing to 90 s.", "BoltzTraP2, band interpolation and search for valleys (12 atoms, 16 bands, 294 irreducible k-points): 4 s on 4 vCPUs (Intel Xeon).", "Together these used 2.1 vCPU-hours."]}}